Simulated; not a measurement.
{"layers_of": "acac", "formula": "C5H7O2", "series": "Only the coverage changes.", "abbreviations": {"acac": "acetylacetonate, C5H7O2"}, "face": "Rh(111)", "about": "Part of a network of reactions for the thermal atomic layer deposition of Rh on itself. The slab was cut from the crystal at rev-vdW-DF2's lattice (a = 3.811 Å), and is 6.6 Å thick, with its lowest 50% of atoms held. In rev-vdW-DF2's tests of this slab with Cl, CO and an adatom, a finer k-mesh than the energies' moved an energy of adsorption by up to 0.01 eV (0.6%), a wider cell (where the site was the same) by 0.04 eV (2.1%), and more held layers by 0.06 eV (3.0%), where the percentages are of those energies' mean size. The clean slab has no moment in rev-vdW-DF2, but r²SCAN+rVV10 has a magnetic state that is 3 meV an atom lower, which isn't used.", "method": "Plane-wave PAW DFT in our DFT code. rev-vdW-DF2 made the structures and vibrations, from starts that learned potentials proposed, and r²SCAN+rVV10, optB88-vdW and RPBE are single points on those structures. optB88-vdW is close kin to rev-vdW-DF2, so their agreement shows little. RPBE has no dispersion, so it binds large fragments too weakly, to the slab and to each other. A star marks what is adsorbed. Energies are electronic, with no zero-point energy unless they say so. PET-MAD ran with D3 dispersion. The slab is Rh64, with its lowest 32 atoms held, in a cell of 1.01 nm² by 27.5 Å, with a dipole correction. Its k-mesh is 2×2 shifted for structures and 3×3 shifted for energies, which are extrapolated from a Gaussian smearing of 0.2 eV. Each energy had a search for lower electronic states. rev-vdW-DF2's also tested for a magnet, and the other methods have spin only where it found one. Each layer is the lowest that was found with every copy whole and touching the slab, and with no atom of the slab over about 1.8 Å from its site. It has to repeat with the cell, so an order that doesn't fit is missed. Copies may not come within bonding distance, of about 1.25 single bonds, except by metal, Si or B atoms, or as bare P. Nothing here tests a layer against breaking up, or against a compound of the film. The cell holds only a few copies, and some counts can't pack evenly in it. So where the binding jumps, and by how much, depends on the cell as well as on the ligand. ", "known_errors": ["Against 9 binding energies of H, O and small molecules on Ru, Rh and Ir, derived from measurements, the mean absolute error was 0.33 eV (29% of the mean size) in rev-vdW-DF2, 0.49 (43%) in r²SCAN+rVV10, 0.33 (29%) in optB88-vdW and 0.29 (25%) in RPBE. In rev-vdW-DF2, all of them were too strong. RPBE's error is mostly that of NH₃ and two alkanes, which it binds too weakly or not at all. In rev-vdW-DF2, 7 differences between them of over 0.2 eV (0.61 on average) were 25% off, and 100% had the right sign. So rev-vdW-DF2 missed our pass mark (0.2 eV and 25%, with differences under 50% off and 85% right in sign). Trends between faces are barely tested. No measured case had a halogen, a precursor or a large ligand, or was on Mo or a compound.", "Against the 7 densest layers seen in vacuum on Ru and Rh, the mean absolute error was 0.10 of a layer (17% of the mean size) in rev-vdW-DF2, 0.14 (23%) in r²SCAN+rVV10, 0.10 (17%) in optB88-vdW and 0.08 (14%) in RPBE. Ours end where one more molecule binds by under 30 kT, partly at assumed temperatures, and Cl's and Br's were 56% and 31% too dense in rev-vdW-DF2, though slow sticking may limit the measured ones. Against 2 measured falls of binding with coverage on Ru, the mean absolute error was 0.18 eV (41% of the mean size) in rev-vdW-DF2, 0.15 (34%) in r²SCAN+rVV10, 0.18 (40%) in optB88-vdW and 0.07 (16%) in RPBE. So rev-vdW-DF2 met our pass mark (20% in the layers, and 0.2 eV and 50% in the falls). No measured case was of a large ligand, or on Mo or a compound.", "For 42 random fragments and faces, a search twice as long from another seed differed by 0.010 eV a copy on average over 216 counts (4% of their mean change with coverage), and 0.24 at worst, where no atom of the slab had moved by over 0.8 Å. Where one had, it was 0.037 eV a copy on average over 69 counts (11% of their mean change with coverage), and 0.23 at worst.", "In 54 random cases with no spin in the narrower cells, VASP's r²SCAN+rVV10 gave the changes in a copy's mean energy with coverage within 0.011 eV of this program's on average (2.4% of their mean size), and 0.05 eV at worst."], "search": "At each count the learned potential PET-MAD began 80 to 96 relaxations, of ordered and random arrangements and of changes to the lowest. Another learned potential also ranked the lowest, with short anneals. DFT relaxed up to 5 of each count, and a lower one may exist.", "reaction": "5 CH4(g) + 2 H2O(g) → acac* + 8.5 H2(g)", "how_to_read": "A further copy's energy is the mean for those added since the row before. Structures have z from the clean slab's highest atom, and leave out H. Distances between copies leave out H.", "clean_face_in_rev-vdW-DF2": {"sides_Å": [[10.78, 0.0], [-5.39, 9.34]], "repeats_of_its_smallest_cell": 16, "work_function_eV": 5.43, "highest_atoms_Å": "Rh -0.01 0.00 -2.17; Rh -1.35 2.34 -2.17; Rh -2.70 4.67 -2.17; Rh -4.05 7.00 -2.17; Rh 2.69 0.00 -2.17; Rh 1.34 2.34 -2.17; Rh -0.01 4.67 -2.17; Rh -1.35 7.01 -2.17; Rh 5.38 0.00 -2.17; Rh 4.04 2.34 -2.17; Rh 2.69 4.67 -2.17; Rh 1.34 7.01 -2.17; Rh 8.08 0.00 -2.17; Rh 6.73 2.34 -2.17; Rh 5.38 4.67 -2.17; Rh 4.04 7.01 -2.17; Rh -0.01 1.56 0.00; Rh -1.35 3.89 0.00; Rh -2.70 6.23 0.00; Rh -4.05 8.56 0.00; Rh 2.69 1.56 0.00; Rh 1.34 3.89 0.00; Rh -0.01 6.23 0.00; Rh -1.36 8.56 0.00; Rh 5.38 1.56 0.00; Rh 4.04 3.89 0.00; Rh 2.69 6.23 0.00; Rh 1.34 8.56 0.00; Rh 8.08 1.56 0.00; Rh 6.73 3.89 0.00; Rh 5.38 6.23 0.00; Rh 4.03 8.56 0.00"}, "layers": [{"copies": 1, "per_nm²": 1.0, "each_further_copy_eV": {"rev-vdW-DF2": 4.12, "r²SCAN+rVV10": 4.42, "optB88-vdW": 4.01, "RPBE": 6.76, "range": "2.75 eV, 57% of their mean size (0.41 eV without RPBE)", "signs": "agree"}, "in_rev-vdW-DF2": {"copies_by_their_bonds": {"C to 1 Rh (×3); O to 1 Rh; O to 2 Rh": 1}, "bonds_to_the_slab_Å": {"C–Rh": "2.10 to 2.35", "O–Rh": "2.04 to 2.21"}, "mean_bader_charge_e": -0.73, "work_function_eV": 4.74, "largest_move_of_a_slab_atom_Å": 0.18, "structure_Å": "C 8.70 6.31 2.97; C 7.74 6.90 1.96; O 7.96 8.25 1.71; C 6.28 6.61 2.11; C 5.76 5.28 2.29; C 4.50 5.07 3.09; O 6.49 4.20 2.07"}}, {"copies": 2, "per_nm²": 2.0, "each_further_copy_eV": {"rev-vdW-DF2": 3.94, "r²SCAN+rVV10": 4.23, "optB88-vdW": 3.79, "RPBE": 6.82, "range": "3.03 eV, 65% of their mean size (0.44 eV without RPBE)", "signs": "agree"}, "mean_of_all_copies_eV": {"rev-vdW-DF2": 4.03, "r²SCAN+rVV10": 4.32, "optB88-vdW": 3.9, "RPBE": 6.79}, "in_rev-vdW-DF2": {"copies_by_their_bonds": {"C to 1 Rh (×3); O to 1 Rh; O to 2 Rh": 2}, "bonds_to_the_slab_Å": {"C–Rh": "2.10 to 2.33", "O–Rh": "2.05 to 2.23"}, "to_the_nearest_other_copy_Å": "3.35", "mean_bader_charge_e": -0.77, "work_function_eV": 4.39, "largest_move_of_a_slab_atom_Å": 0.17, "structure_Å": "C 8.48 6.72 2.97; C 8.50 5.60 1.96; O 9.78 5.09 1.73; C 7.51 4.49 2.11; C 6.10 4.70 2.27; C 5.28 3.71 3.06; O 5.53 5.88 2.08; C 11.18 2.06 2.96; C 11.20 0.93 1.96; O 12.48 0.43 1.73; C 10.21 -0.18 2.11; C 8.80 0.03 2.27; C 7.98 -0.96 3.07; O 8.23 1.22 2.08"}}, {"copies": 3, "per_nm²": 3.0, "each_further_copy_eV": {"rev-vdW-DF2": 5.06, "r²SCAN+rVV10": 5.43, "optB88-vdW": 4.78, "RPBE": 7.88, "range": "3.10 eV, 54% of their mean size (0.65 eV without RPBE)", "signs": "agree"}, "mean_of_all_copies_eV": {"rev-vdW-DF2": 4.37, "r²SCAN+rVV10": 4.69, "optB88-vdW": 4.19, "RPBE": 7.15}, "in_rev-vdW-DF2": {"copies_by_their_bonds": {"C to 1 Rh (×2); O to 1 Rh; O to 2 Rh": 2, "C to 1 Rh (×2); O to 1 Rh (×2)": 1}, "bonds_to_the_slab_Å": {"C–Rh": "2.08 to 2.22", "O–Rh": "2.04 to 2.36"}, "to_the_nearest_other_copy_Å": "2.91", "mean_bader_charge_e": -0.65, "work_function_eV": 3.52, "largest_move_of_a_slab_atom_Å": 0.21, "structure_Å": "C 0.97 8.07 2.93; C 0.97 9.20 1.92; O -0.29 9.76 1.75; C 2.03 10.29 2.07; C 3.28 9.83 2.65; C 3.74 10.40 3.96; O 3.96 8.88 2.16; C 4.75 6.04 3.01; C 5.73 5.58 1.95; O 5.65 4.21 1.76; C 7.16 6.04 2.11; C 7.43 7.39 2.55; C 8.35 7.64 3.72; O 6.84 8.43 2.10; C 2.67 2.30 2.79; C 1.39 2.76 2.11; O 0.46 1.83 2.00; C 1.03 4.19 2.27; C -0.30 4.33 2.83; C -0.39 4.66 4.30; O -1.34 4.00 2.22"}}, {"copies": 4, "per_nm²": 4.0, "each_further_copy_eV": {"rev-vdW-DF2": 6.13, "r²SCAN+rVV10": 6.7, "optB88-vdW": 5.91, "RPBE": 10.11, "range": "4.20 eV, 58% of their mean size (0.79 eV without RPBE)", "signs": "agree"}, "mean_of_all_copies_eV": {"rev-vdW-DF2": 4.81, "r²SCAN+rVV10": 5.19, "optB88-vdW": 4.62, "RPBE": 7.89}, "in_rev-vdW-DF2": {"copies_by_their_bonds": {"C to 1 Rh (×2); O to 1 Rh (×2)": 4}, "bonds_to_the_slab_Å": {"C–Rh": "2.05 to 2.26", "O–Rh": "2.09 to 2.10"}, "to_the_nearest_other_copy_Å": "2.17", "mean_bader_charge_e": -0.57, "work_function_eV": 3.46, "largest_move_of_a_slab_atom_Å": 0.16, "structure_Å": "C -2.60 1.71 3.25; C -1.65 2.07 2.12; O -0.48 1.39 2.07; C -1.42 3.55 1.97; C -0.17 3.99 2.64; C -0.17 4.13 4.14; O 0.97 3.92 2.11; C 2.79 6.38 3.25; C 3.74 6.74 2.12; O 4.91 6.06 2.06; C 3.97 8.21 1.97; C 5.23 8.65 2.64; C 5.22 8.80 4.14; O 6.36 8.59 2.11; C 2.79 1.71 3.25; C 3.74 2.07 2.12; O 4.91 1.39 2.07; C 3.97 3.55 1.97; C 5.22 3.99 2.64; C 5.21 4.13 4.14; O 6.36 3.92 2.11; C -2.60 6.38 3.25; C -1.65 6.74 2.12; O -0.48 6.06 2.06; C -1.42 8.21 1.97; C -0.16 8.65 2.64; C -0.17 8.80 4.14; O 0.97 8.59 2.11"}}, {"copies": 5, "per_nm²": 5.0, "each_further_copy_eV": {"rev-vdW-DF2": 6.59, "r²SCAN+rVV10": 7.01, "optB88-vdW": 6.13, "RPBE": 7.93, "range": "1.80 eV, 26% of their mean size (0.88 eV without RPBE)", "signs": "agree"}, "mean_of_all_copies_eV": {"rev-vdW-DF2": 5.17, "r²SCAN+rVV10": 5.56, "optB88-vdW": 4.92, "RPBE": 7.9}, "in_rev-vdW-DF2": {"copies_by_their_bonds": {"C to 1 Rh; H to 1 Rh; O to 1 Rh (×2)": 2, "O to 1 Rh": 1, "O to 2 Rh": 1, "C to 1 Rh; C to 2 Rh; H to 1 Rh; O to 1 Rh (×2)": 1}, "bonds_to_the_slab_Å": {"C–Rh": "2.14 to 2.44", "H–Rh": "1.89 to 1.94", "O–Rh": "2.05 to 2.22"}, "to_the_nearest_other_copy_Å": "2.60 to 2.74", "mean_bader_charge_e": -0.47, "work_function_eV": 4.55, "largest_move_of_a_slab_atom_Å": 0.19, "structure_Å": "C 2.28 8.13 2.79; C 2.38 6.70 3.12; O 2.53 5.87 2.13; C 2.43 6.25 4.44; C 2.39 7.03 5.64; C 2.67 6.28 6.94; O 2.14 8.26 5.73; C -0.75 7.38 4.30; C -0.79 7.56 2.81; O -0.23 6.65 2.14; C -1.31 8.74 2.17; C -2.17 9.72 2.77; C -2.54 9.77 4.23; O -2.68 10.66 2.08; C -1.58 4.40 3.58; C -0.23 3.97 3.08; O -0.10 3.94 1.76; C 0.84 3.59 3.85; C 0.99 3.51 5.28; C -0.09 3.90 6.28; O 2.08 3.12 5.76; C 9.68 0.94 4.27; C 9.47 1.27 2.82; O 10.51 1.18 2.10; C 8.21 1.66 2.23; C 6.92 1.66 2.87; C 6.70 1.61 4.36; O 5.85 1.76 2.19; C 5.74 7.35 3.19; C 6.39 6.39 2.23; O 7.66 6.65 1.97; C 5.89 5.07 1.94; C 4.85 4.38 2.72; C 4.95 4.37 4.21; O 3.98 3.71 2.13"}}], "denser_layers": "With 6 copies PET-MAD's relaxations left no such layer: two copies came within bonding distance (27 starts); a copy rose out of contact with the slab (5 starts). DFT didn't try that count. So the last row is where the search ended, and a real layer may saturate before or after it.", "whether_the_methods_agree_on_further_copies": {"margin_eV": 0.05, "on_each_member's_sign": {"agree": 5, "disagree": 0}, "on_each_pair's_order": {"agree": 7, "disagree": 2, "too_close_to_tell": 1}}, "run_times": ["a search for a fragment's layers with the learned potential PET-MAD (162 atoms): 4,171 s on 16 vCPUs (AMD EPYC).", "anneals by molecular dynamics, and relaxations with a learned potential, and not DFT, 5 runs (78 to 134 atoms): 109 to 142 s each on one shared H100.", "relaxations with a learned potential, and not DFT, 5 runs (78 to 134 atoms): 2 to 3 s each on one shared H100.", "rev-vdW-DF2 relaxation of a slab in our DFT code, 22 runs (64 to 134 atoms): 27 to 451 s each on 16 vCPUs (AMD EPYC).", "rev-vdW-DF2 single point on a slab in our DFT code, with a search for lower electronic states, 7 runs (64 to 134 atoms): 22 to 551 s each on 16 vCPUs (AMD EPYC).", "r²SCAN+rVV10 single point on a slab in our DFT code, with a search for lower electronic states, 6 runs (64 to 134 atoms): 122 to 304 s each on 16 vCPUs (AMD EPYC).", "optB88-vdW single point on a slab in our DFT code, with a search for lower electronic states, 6 runs (64 to 134 atoms): 34 to 90 s each on 16 vCPUs (AMD EPYC).", "RPBE single point on a slab in our DFT code, with a search for lower electronic states, 6 runs (64 to 134 atoms): 29 to 79 s each on 16 vCPUs (AMD EPYC)."]}